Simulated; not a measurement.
{"formula": "Sr2RhPdGa4", "space_group": "Amm2", "property": "orbital make-up of the electronic states", "method": {"name": "r²SCAN, with Löwdin's projections of the states", "program": "our DFT code", "known_error": "In our tests on 61 crystals, our DFT code and VASP agreed within 0.05 eV on a centre and 1 point on a share nine times in ten, but another choice of orbitals often changes a share by 10 to 60% of itself, and typically moves a centre by 0.1 eV, or by 0.3 for an early metal's d and 0.7 for a metal's p."}, "notes": ["Our DFT code projects the states on free atoms' orbitals, made orthogonal by Löwdin's method, and our own script averages over energy, so counts and shares are approximate.", "A shell's centre is the mean energy of the middle 80% of its filled states, over all its element's atoms, and its marks are the means around their 10% and 90% points. Its count includes its share of the bonds, so a formally empty shell has one too.", "Energies are from the Fermi level, and states are counted down to −12 eV, or −17 for Ga 4s and Ga 4p. A shell may have gaps between its marks, so its centre is a mean and needn't be a level. Weight in a distant band can pull a mark far out, and the centre too.", "Densities of states are of both spins, and are converged to about 5%, except beside narrow peaks and in dips. Those at the Fermi level are averaged over about 0.1 eV, so beside a steep edge they take in its tail.", "The rest of the states lies in shells that aren't named, such as most elements' outer s, or in no orbital, as between the atoms. Most metals' empty p shells aren't projected on, so their neighbours' counts and shares take in part of that weight.", "The empty d shell of Sr is projected on for the shares, and not for the counts.", "The d shell of Sr is wide enough to take in part of the neighbours' states, so its weight at the Fermi level can be too high."], "values": {"filled_shells": {"Rh 4d": {"electrons_per_atom": 8.5, "centre_eV": -2.44, "lower_mark_eV": -4.2, "upper_mark_eV": -1.0}, "Pd 4d": {"electrons_per_atom": 9.3, "centre_eV": -3.55, "lower_mark_eV": -4.9, "upper_mark_eV": -2.3}, "Ga 4s": {"electrons_per_atom": 1.2, "centre_eV": -6.33, "lower_mark_eV": -8.7, "upper_mark_eV": -1.8}, "Ga 4p": {"electrons_per_atom": 2.3, "centre_eV": -2.65, "lower_mark_eV": -6.7, "upper_mark_eV": -0.4}}, "states_at_the_fermi_level_per_eV_per_atom": 0.45, "mean_states_per_eV_per_atom_in_ranges_from_the_fermi_level": {"−1.5 to 0 eV": 0.52, "−0.3 to 0 eV": 0.47, "0 to 0.3 eV": 0.44, "0 to 1.5 eV": 0.39}, "shares_at_the_fermi_level_percent": {"Ga 4p": 49, "Sr 4d": 21, "Rh 4d": 15, "Ga 4s": 5, "Pd 4d": 5, "the rest": 6}, "states_at_the_fermi_level_per_eV_per_atom_of_its_element": {"Sr 4d": 0.37, "Rh 4d": 0.52, "Pd 4d": 0.17, "Ga 4s": 0.048, "Ga 4p": 0.43}}, "structure": {"cell": {"a": 7.337, "b": 4.198, "c": 11.173}, "sites": [["Sr", "2a", 0, 0, 0], ["Sr", "2b", 0.5, 0, 0.1048], ["Rh", "2a", 0, 0, 0.2693], ["Pd", "2b", 0.5, 0, 0.8327], ["Ga", "4c", 0.1872, 0, 0.7256], ["Ga", "4c", 0.3039, 0, 0.3793]], "relaxed_in": "r²SCAN", "starting_structure": "a calculated one from the Open Quantum Materials Database"}, "ground_state": {"method": "r²SCAN", "program": "our DFT code", "energy_above_hull_meV_per_atom": 50, "magnetic_order": "none"}, "notes_on_the_results": {"notes": ["Within 1.5 eV of the Fermi level the density of states, per eV and atom and averaged over about 0.1 eV, is highest (0.60) at −0.70 eV. Within 1.5 eV of the Fermi level it is lowest (0.29) at the upper end of that range."]}, "run_times": {"this_property": ["Our DFT code, r²SCAN single point with density of states, 2 runs (8 atoms, 405 k-points, 2,601-point k-mesh for the density of states): 51 to 53 s each on 16 vCPUs (AMD EPYC).", "Of these, the runs added for the analysis of the shells (methods run: r²SCAN) used 14 vCPU-minutes.", "Of these, the runs added for the analysis of the Fermi level (methods run: r²SCAN) used 14 vCPU-minutes.", "A calculation may also rest on runs that weren't added for it."]}}